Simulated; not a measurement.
{"formula": "AgInTeSe", "space_group": "Cc", "property": "point defect", "of": {"defect": "Se on Te's site"}, "method": {"name": "HSE06 supercell at one k-point, with the atoms held where r²SCAN+rVV10 left them after a search in PBEsol, and corrected for its size", "program": "VASP 6.6.1, with our DFT code for the band gap and the permittivities, and pydefect 0.10.1 for the correction"}, "notes": ["An electron that might trap itself beside it wasn't sought. Only the nearest neighbours are listed, so longer bonds may be left out.", "The remaining notes are on the crystal's structure and ground state.", "r²SCAN+rVV10 puts Cu's and Ag's filled d levels too high, so such a compound's gap is typically 0.6 to 1.1 eV too narrow, and can close.", "With spin–orbit coupling a gap in r²SCAN+rVV10 is usually too narrow, so it needn't be nearer the real one than the gap without."], "caution": "Some of these results are doubtful; see the notes after them.", "structure": {"cell": {"a": 8.888, "b": 8.899, "c": 7.527, "beta": 125.23}, "sites": [["Ag", "4a", 0, 0.1396, 0], ["In", "4a", 0.0198, 0.383, 0.4984], ["Te", "4a", 0.135, 0.1214, 0.7482], ["Se", "4a", 0.1362, 0.3796, 0.2495]], "relaxed_in": "r²SCAN+rVV10", "starting_structure": "a calculated one from the Open Quantum Materials Database"}, "values": {"host_band_gap_eV": 0.92, "stable_charges": [0], "transition_levels": []}, "ground_state": {"method": "r²SCAN+rVV10", "program": "our DFT code", "energy_above_hull_meV_per_atom": 7, "magnetic_order": "none"}, "notes_on_the_results": {"notes": ["Charges from +2 to −2 were calculated, in a supercell of 48 atoms whose images lie 11.7 Å apart. There, at one mean-value k-point, away from Γ, VASP relaxed 15 defect structures with PBEsol, and then, with r²SCAN+rVV10, the best at each charge that the defect held. A relaxation stops, often at its first step in the second functional, once it is predicted to gain under 4 meV more in the first or 8 meV in the second, and that gain is counted. One that runs out of steps may have up to 50 meV left. The size correction (after Kumagai and Oba) uses a static permittivity of 10.3 to 11.2 by axis, from our DFT code's perturbation theory with r²SCAN. That functional gives this crystal a direct gap of only 0.48 eV, so the permittivity is a rough one, from a coarse k-mesh that avoids the points of high symmetry.", "VASP then ran HSE06 on one of the defect's structures and on the perfect cell, with the atoms held. Those are the states that were stable in r²SCAN or might become so, and the hybrid hasn't tested any other charge. The valence-band top is the perfect cell's highest level, moved by r²SCAN's step from its k-point to the true top, and the gap of 0.9 eV is HSE06's by our DFT code. These values leave out spin–orbit coupling, which narrows the ground state's gap by 0.10 eV.", "The defect is neutral at every Fermi level, with no level found in the gap. No positive state was found to be stable in the gap. No negative state was found to be stable in the gap.", "Counting from the valence-band top, the study from r²SCAN+rVV10's energies, in the same gap, has no level in the gap.", "At a charge of 0, it has 2 In at 2.64 Å and 2 Ag at 2.67 to 2.70 Å, where Te had 2 Ag at 2.78 Å and 2 In at 2.79 Å."], "on_the_method": {"known_error": "This sort of defect wasn't checked systematically, but donors' levels deeper than 0.1 eV were 0.3 eV from measured ones on average, and anion vacancies' 0.5 eV."}}, "run_times": {"this_property": ["Our DFT code, r²SCAN single point, 2 runs (8 atoms): 12 s (36 k-points) and 30 s (180 k-points) on 4 vCPUs (AMD EPYC).", "Our DFT code, r²SCAN single point with band energies (8 atoms, 100 k-points, bands at 146 k-points): 18 s on 16 vCPUs (AMD EPYC).", "Our DFT code, r²SCAN single point with band energies (8 atoms, 100 k-points, bands at 5 k-points): 19 s on 4 vCPUs (AMD EPYC).", "Our DFT code, HSE06 single point with band energies (8 atoms, 75 k-points, bands at 1 k-point): 2.7 min on 16 vCPUs (AMD EPYC).", "Our DFT code, HSE06 single point (8 atoms, 75 k-points): 2.3 min on 16 vCPUs (AMD EPYC).", "Our DFT code, r²SCAN single point with band energies (8 atoms, 75 k-points, bands at 4 k-points): 14 s on 4 vCPUs (AMD EPYC).", "Our DFT code, r²SCAN DFPT permittivity and Born charges with their ground state (8 atoms, 32 k-points): 2.3 min on 16 vCPUs (AMD EPYC).", "Our DFT code, r²SCAN DFPT Γ-point phonons with their ground state (8 atoms, 32 k-points): 12 min on 16 vCPUs (AMD EPYC).", "pydefect, finite-size charge corrections, 12 runs: 2 s each on 4 vCPUs (AMD EPYC), summing to 24 s.", "Its runs, timed or not, include those on the perfect crystal, and the semilocal search for the defect's structures."]}}